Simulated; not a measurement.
{"formula": "Rb5Pu3O12", "space_group": "P-62m", "property": "relaxed structure and formation energy", "method": {"name": "r²SCAN", "program": "dft", "known_error": "On compounds of Pa to Cm in our tests, with or without rVV10, it missed over 50 measured formation enthalpies by 0.07 to 0.08 eV per atom and 147 volumes by 2.2% on average. Its competing phases and elements may have used any of our builds. Put on one zero, their energies agreed within 0.13 meV per atom in nine of ten, but about one magnetic run in fifty ended in another state."}, "notes": ["A learned potential took the relaxation's first steps, and DFT finished it. No distortion of lower symmetry was looked for, except any that an order of spins or orbitals brings, so the crystal may be unstable against one.", "The values with spin–orbit coupling rest on a further run, with no atom moved and the spins started along c. All the others leave it out. With Pa to Cm we haven't tested the coupling's effect on the formation energy against measurement, and it can differ much between functionals and between programs.", "The hull is built from a list of measured and predicted phases of these elements, in the same method. Most of those were relaxed by a learned potential and then loosely by DFT, which in a few left the potential's cell as it was.", "In our tests the cohesive energies of Th to Cm missed by up to 1 eV per atom.", "The density takes Pu's mass number as 244.", "The states at the Fermi level are averaged over about 0.1 eV.", "A label such as Rb1 counts that element's sites, in the structure's order.", "The formation energy is relative to bcc Rb, distorted δ-Pu (not its usual form, antiferromagnetic in r²SCAN, unlike the real metal) and O₂ molecules.", "Our list of phases has no other structure of this formula, so none was compared.", "A partly filled 5f shell has several states in r²SCAN, and a calculation can end in one that is up to 0.1 eV per atom above the lowest, with another gap and another ranking of the magnetic orders.", "The moments on plutonium are the spins alone, without the orbital moment, which opposes the spin and is usually as large or larger. The real moments on plutonium, and their order, may be quite different, or they may vanish.", "Plutonium has no stable isotope, so this crystal is radioactive.", "r²SCAN can give a metal moments that are too large, or that the real one lacks, and can choose the wrong order."], "caution": "Some of these results are doubtful; see the notes after them.", "values": {"formation_energy_eV_per_atom": -2.433, "energy_above_hull_meV_per_atom": 12, "cohesive_energy_eV_per_atom": 4.81, "band_gap_eV": 0.0, "states_at_fermi_level_per_eV_per_atom": 0.23, "unenhanced_sommerfeld_coefficient_mJ_per_K2_per_mol_of_atoms": 0.53, "density_g_per_cm3": 5.96, "volume_Å3_per_atom": 18.83, "magnetic_order": "ferromagnetic", "kind_of_order_is_decided_in_this_method": false, "net_moment_μB_per_formula_unit": 5.0, "formation_energy_with_spin_orbit_eV_per_atom": -2.506, "band_gap_with_spin_orbit_eV": 0.0, "states_at_fermi_level_with_spin_orbit_per_eV_per_atom": 0.27, "dimensions_of_bonding": 3, "is_polar": false, "nearest_neighbours_Å": {"Pu–O": 1.85, "Rb–O": 2.87}, "neighbours": {"Rb1": "9 O (6 at 2.87 and 3 at 3.26 Å)", "Rb2": "7 O (2 at 2.89, 1 at 2.90 and 4 at 2.94 Å)", "Pu": "6 O (2 at 1.85, 2 at 2.17 and 2 at 2.18 Å, the nearest two 177° apart) [PuO₆ octahedron, uneven bonds, angles 74 to 106°]", "O1": "2 Pu at 2.18 Å (106° apart) and 3 Rb (1 at 2.90 and 2 at 3.26 Å)", "O2": "2 Pu at 2.17 Å (106° apart) and 2 Rb at 2.89 Å", "O3": "1 Pu at 1.85 Å and 4 Rb (2 at 2.87 and 2 at 2.94 Å)"}, "shortest_distances_of_other_pairs_Å": {"Rb–Rb": 3.47, "Pu–Pu": 3.47, "Rb–Pu": 3.94}, "lowest_mixture_of_other_formulas": [{"formula": "Rb2PuO4", "space_group": "I4/mmm", "share_of_atoms": 0.7, "formation_energy_eV_per_atom": -2.46, "structure_is_from": "the Materials Project"}, {"formula": "RbPuO4", "space_group": "P2_1/c", "share_of_atoms": 0.3, "formation_energy_eV_per_atom": -2.411, "structure_is_by_analogy": true}], "energy_above_that_mixture_meV_per_atom": 12}, "structure": {"cell": {"a": 11.198, "c": 3.468}, "sites": [["Rb", "2c", "1/3", "2/3", 0], ["Rb", "3f", 0.2818, 0, 0], ["Pu", "3g", 0.6585, 0, 0.5], ["O", "3f", 0.5408, 0, 0], ["O", "3f", 0.775, 0, 0], ["O", "6k", 0.191, 0.758, 0.5]], "relaxed_in": "r²SCAN", "before_relaxation": {"source": "a calculated one from the Alexandria database", "space_group": "P-62m", "cell": {"a": 11.354, "c": 3.492}, "sites": [["Rb", "2c", "1/3", "2/3", 0], ["Rb", "3f", 0.2832, 0, 0], ["Pu", "3g", 0.6603, 0, 0.5], ["O", "3f", 0.545, 0, 0], ["O", "3f", 0.7749, 0, 0], ["O", "6k", 0.1915, 0.7598, 0.5]]}}, "notes_on_the_results": {"notes": ["Through its 6 O, Pu shares edges with 2 Pu. That count leaves out Rb.", "The relaxed crystal is itself among the listed phases, one from Alexandria.", "The magnetic order is undecided, since the lowest states are too close to rank with confidence.", "Its electrons could fill whole bands, but these overlap the next by at least 0.99 eV. r²SCAN puts the filled 5f levels of plutonium too high and the empty ones too low, which can close a gap, and then makes its magnetic order unreliable. Such salts are usually insulators, so the real crystal may well have a gap."]}, "run_times": {"relaxation_and_ground_state": ["The learned potential PET-OMat, first guess at the structure, which DFT may not use (20 atoms): 7 s on 4 vCPUs (AMD EPYC).", "r²SCAN single point, 4 runs (20 atoms): from 48 s (81 k-points, light settings) to 1.7 min (28 k-points, spin-polarised) on 4 vCPUs (Intel Xeon), summing to 5.5 min.", "r²SCAN single point, 22 runs (spin-polarised): from 27 s (40 atoms, 45 k-points, light settings) to 16 min (40 atoms, 80 k-points, light settings) on 16 vCPUs, summing to 78 min.", "r²SCAN single point, 3 runs (spin-polarised): from 8.9 min (40 atoms, 72 k-points, light settings) to 91 min (80 atoms, 144 k-points) on 32 vCPUs (Intel Xeon), summing to 3.1 h.", "r²SCAN relaxation, 3 runs (spin-polarised): from 3.8 min (20 atoms, 176 k-points, 6 steps) to 98 min (80 atoms, 32 k-points, 9 steps) on 16 vCPUs (Intel Xeon), summing to 1.8 h.", "r²SCAN single point, with its SCF unconverged (80 atoms, 36 k-points, spin-polarised, light settings): 14 min on 16 vCPUs (AMD EPYC).", "r²SCAN relaxation, unfinished (80 atoms, 144 k-points, spin-polarised): 5.6 h on 32 vCPUs (Intel Xeon).", "r²SCAN single point with band energies, 2 runs (20 atoms, 576 k-points, spin-polarised): 3.1 min (bands at 6 k-points) and 4.0 min (bands at 82 k-points) on 16 vCPUs (Intel Xeon).", "r²SCAN single point with density of states (20 atoms, 81 k-points, 648-point k-mesh for the density of states, spin-polarised): 90 s on 16 vCPUs (Intel Xeon).", "r²SCAN+SOC single point with density of states (20 atoms, 81 k-points, 648-point k-mesh for the density of states): 3.9 min on 16 vCPUs (AMD EPYC).", "Together these used 336 vCPU-hours."]}}